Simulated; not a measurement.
{"formula": "ErZnGa", "space_group": "P6_3/mmc", "property": "electric field gradients and quadrupole couplings", "method": {"name": "r²SCAN", "program": "our DFT code", "known_error": "In our tests on 74 crystals, 83 quadrupole couplings of various elements lay typically 10% from the measured ones, and within 25% four times in five, though small ones can be far off."}, "notes": ["The gradients are for atoms at rest. Vzz is the tensor's principal value of largest size. A coupling is the size of eQVzz/h, for the isotope's tabulated quadrupole moment Q (Stone, IAEA, INDC(NDS)-0833, 2021).", "In our tests on five metals of lanthanides with 4f in the core, each relaxed in both codes, our DFT code's and VASP's gradients at atoms other than the lanthanide and Pt differed by up to a quarter, and small ones and their asymmetries by more.", "Any hyperfine field from the 4f moments of Er is left out.", "The remaining notes are on the crystal's structure and ground state.", "A real form can lie above another if it is made at high pressure or temperature. DFT can also misrank two forms, as r²SCAN puts rutile above anatase, and hcp Co above bcc.", "Er is calculated as trivalent, with its 4f electrons held in the core, so their moment and levels are left out. Its PAW file is pslibrary's, regenerated with an added f projector that was set by agreement with VASP."], "caution": "Some of these results are doubtful; see the notes after them.", "values": {"sites": {"Er": {"Vzz_1e21_V_per_m2": null}, "Zn": {"Vzz_1e21_V_per_m2": 7.08, "asymmetry": 0.0, "isotope": "67Zn", "quadrupole_coupling_size_MHz": 20.9, "highest_NQR_line_MHz": 6.26}, "Ga": {"Vzz_1e21_V_per_m2": 4.47, "asymmetry": 0.0, "Vzz_axis": "along c", "isotope": "69Ga", "quadrupole_coupling_size_MHz": 18.5, "highest_NQR_line_MHz": 9.23}}}, "structure": {"cell": {"a": 4.322, "c": 7.187}, "sites": [["Er", "2a", 0, 0, 0], ["Zn", "2c", "1/3", "2/3", 0.25], ["Ga", "2d", "1/3", "2/3", 0.75]], "relaxed_in": "r²SCAN", "starting_structure": "a calculated one from the Materials Project"}, "ground_state": {"method": "r²SCAN", "program": "our DFT code", "energy_above_hull_meV_per_atom": 33, "magnetic_order_without_4f_moments": "none"}, "notes_on_the_results": {"notes": ["In 10²¹ V/m², Vzz comes out as −5.27 (asymmetry 0.00) at Er. That isn't given as a value, since the 4f electrons are frozen as a round shell, which leaves out their own gradient.", "By Löwdin's projections, Ga's p orbital along the axis of Vzz holds 1.00 electrons, and the two across it 1.04 each on average. These counts move charge from anions to cations, so they compare only between sites with like neighbours, and to about 0.03 electron. In our tests an imbalance of under 0.2 electron followed the gradient poorly.", "At Zn, a coarser mesh of k-points may change the gradient by up to a quarter, or by 0.04 × 10²¹ V/m² where it is small.", "The remaining notes are on the crystal's structure and ground state.", "The crystal lies 33 meV per atom above another structure of this formula, one from the Materials Project in space group P6_3mc."]}, "run_times": {"this_property": ["Our DFT code, r²SCAN single point with electric field gradients (6 atoms, 4,332 k-points): 12 s on 16 vCPUs (AMD EPYC).", "Our DFT code, r²SCAN single point with electric field gradients (6 atoms, 2,025 k-points): 20 s on 4 vCPUs (AMD EPYC).", "Our DFT code, r²SCAN single point (6 atoms, 1,008 k-points): 16 s on 4 vCPUs (AMD EPYC).", "Together these used 5.6 vCPU-minutes."]}}